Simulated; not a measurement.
{"formula": "C11H15BF2", "space_group": "P-1", "property": "relaxed structure and formation energy", "method": {"name": "r²SCAN+rVV10", "program": "dft", "known_error": "On molecular and organic crystals with hydrogen in our tests, none with a Hubbard U, it put 14 formation energies 0.1 eV per atom below their measured enthalpies, and made volumes 5% too small, on average. Its competing phases and elements may have used any of our builds. Put on one zero, their energies agreed within 0.13 meV per atom in nine of ten, but about one magnetic run in fifty ended in another state."}, "notes": ["The hull is built from a list of measured and predicted phases of these elements, in the same method. Most of those were relaxed by a learned potential and then loosely by DFT, which in a few left the potential's cell as it was.", "The formation energy leaves out zero-point energy, which matters with so much hydrogen.", "The cohesive energy is relative to free atoms, and not to free molecules.", "An organic compound can lie far above the hull and still keep, since its bonds change only over high barriers.", "The groups are judged by their atoms' distances, and leave out bonds to metals.", "A label such as C1 counts that element's sites, in the structure's order.", "The formation energy is relative to graphite, H₂ molecules, α-rhombohedral B and F₂ molecules.", "Our list of phases has no other structure of this formula, so none was compared.", "In a crystal of molecules, the gap in r²SCAN+rVV10 was typically 35 to 45% narrower than by G₀W₀ in our tests."], "caution": "Some of these results are doubtful; see the notes after them.", "values": {"formation_energy_eV_per_atom": -0.378, "energy_above_hull_meV_per_atom": 67, "cohesive_energy_eV_per_atom": 4.79, "band_gap_eV": 3.46, "gap_is_direct": false, "least_direct_gap_eV": 3.59, "density_g_per_cm3": 1.38, "volume_Å3_per_atom": 8.15, "magnetic_order": "none", "covalent_groups_of_non_metals_per_formula_unit": {"C11H15BF2": 1}, "dimensions_of_bonding": 0, "is_polar": false, "nearest_neighbours_Å": {"C–H": 1.09, "B–F": 1.33, "C–C": 1.4}, "neighbours": {"C1, C2, C4, C7 and C8": "3 C at 1.40 to 1.51 Å", "C3": "2 C at 1.41 Å and 1 B at 1.55 Å", "C5, C6, C9, C10 and C11": "3 H at 1.09 to 1.10 Å and 1 C at 1.50 to 1.51 Å", "H1, H2, H3, H4, H5, H6, H7, H8, H9, H10, H11, H12, H13, H14 and H15": "1 C at 1.09 to 1.10 Å", "B": "2 F at 1.33 and 1.34 Å (114° apart) and 1 C at 1.55 Å", "F1 and F2": "1 B at 1.33 to 1.34 Å"}, "lowest_mixture_of_other_formulas": [{"formula": "CH4", "space_group": "I-43m", "share_of_atoms": 0.647, "formation_energy_eV_per_atom": -0.258, "structure_is_from": "the Materials Project"}, {"formula": "C", "share_of_atoms": 0.247}, {"formula": "BF3", "space_group": "P2_1/c", "share_of_atoms": 0.092, "formation_energy_eV_per_atom": -3.015, "structure_is_from": "the Materials Project"}, {"formula": "B4C", "space_group": "Cm", "share_of_atoms": 0.014, "formation_energy_eV_per_atom": -0.13, "structure_is_from": "the Materials Project"}], "energy_above_that_mixture_meV_per_atom": 67}, "structure": {"cell": {"a": 5.672, "b": 8.977, "c": 10.57, "alpha": 67.92, "beta": 85.69, "gamma": 71.64}, "sites": [["C", "2i", 0.0739, 0.3942, 0.2219], ["C", "2i", 0.0764, 0.8954, 0.7133], ["C", "2i", 0.1003, 0.1365, 0.1873], ["C", "2i", 0.1117, 0.6331, 0.6846], ["C", "2i", 0.1684, 0.5422, 0.192], ["C", "2i", 0.1654, 0.0466, 0.6802], ["C", "2i", 0.1756, 0.2812, 0.1551], ["C", "2i", 0.1819, 0.7802, 0.6493], ["C", "2i", 0.2421, 0.5049, 0.6224], ["C", "2i", 0.3685, 0.3166, 0.0522], ["C", "2i", 0.3705, 0.814, 0.5432], ["H", "2i", 0.0896, 0.1175, 0.7456], ["H", "2i", 0.0844, 0.6464, 0.0967], ["H", "2i", 0.1163, 0.1334, 0.5739], ["H", "2i", 0.1321, 0.5922, 0.2731], ["H", "2i", 0.2271, 0.38, 0.6826], ["H", "2i", 0.1682, 0.5418, 0.5183], ["H", "2i", 0.305, 0.4469, 0.9788], ["H", "2i", 0.3343, 0.9492, 0.4875], ["H", "2i", 0.369, 0.5063, 0.1805], ["H", "2i", 0.3683, 0.0076, 0.6924], ["H", "2i", 0.4396, 0.4922, 0.6153], ["H", "2i", 0.3687, 0.7581, 0.468], ["H", "2i", 0.4134, 0.2343, -0.0056], ["H", "2i", 0.4401, 0.2367, 0.4107], ["H", "2i", 0.458, 0.6987, 0.8983], ["B", "2i", 0.2201, 0.007, 0.1187], ["F", "2i", 0.227, 0.0476, 0.9835], ["F", "2i", 0.328, 0.8437, 0.1909]], "relaxed_in": "r²SCAN+rVV10", "before_relaxation": {"source": "a measured one from the Crystallography Open Database", "space_group": "P-1", "cell": {"a": 6.06, "b": 9.158, "c": 10.579, "alpha": 66.23, "beta": 84.51, "gamma": 72.34}, "sites": [["C", "2i", 0.0709, 0.3946, 0.2196], ["C", "2i", 0.0775, 0.8906, 0.7143], ["C", "2i", 0.1026, 0.1372, 0.1925], ["C", "2i", 0.1112, 0.632, 0.6888], ["C", "2i", 0.1527, 0.5455, 0.1849], ["C", "2i", 0.1596, 0.042, 0.6794], ["C", "2i", 0.1767, 0.2798, 0.1593], ["C", "2i", 0.1841, 0.7751, 0.6549], ["C", "2i", 0.2287, 0.5073, 0.6262], ["C", "2i", 0.3712, 0.3086, 0.061], ["C", "2i", 0.3753, 0.8066, 0.5547], ["H", "2i", 0.084, 0.112, 0.7429], ["H", "2i", 0.103, 0.632, 0.101], ["H", "2i", 0.122, 0.124, 0.58], ["H", "2i", 0.132, 0.588, 0.265], ["H", "2i", 0.144, 0.419, 0.642], ["H", "2i", 0.242, 0.565, 0.517], ["H", "2i", 0.313, 0.427, 0.9679], ["H", "2i", 0.333, 0.929, 0.476], ["H", "2i", 0.336, 0.503, 0.193], ["H", "2i", 0.345, 0.002, 0.706], ["H", "2i", 0.398, 0.456, 0.657], ["H", "2i", 0.406, 0.739, 0.495], ["H", "2i", 0.44, 0.213, 0.023], ["H", "2i", 0.469, 0.208, 0.4045], ["H", "2i", 0.481, 0.685, 0.8959], ["B", "2i", 0.2223, 0.0072, 0.1267], ["F", "2i", 0.2212, 0.0474, 0.9932], ["F", "2i", 0.3302, 0.853, 0.2007]]}}, "measured": ["Measured at 150 K: a = 6.060 Å, b = 9.158 Å, c = 10.579 Å, α = 66.23°, β = 84.51° and γ = 72.34° (Chemical science, 2023; COD 1570336). The relaxed volume is 7.6% smaller. In the measured cell, the relaxed fractional coordinates put every atom but H within 0.17 Å of its measured place, and every H within 0.62 Å. A measured place of H is often rough, above all where it was found with X-rays, which hardly see H and put it too near the atom that it is bonded to. One B atom's 2 nearest F in the measured crystal lie at a mean of 1.30 Å, and in the relaxed one the same atoms lie at a mean of 1.33 Å. Either the calculation or the measurement may be at fault, since published coordinates are often much less sure than the cell."], "notes_on_the_results": {"notes": ["DFT reaches this structure both by itself and after a learned potential has taken the relaxation's first steps. No distortion of lower symmetry was looked for, except any that an order of spins or orbitals brings, so the crystal may be unstable against one.", "Its volume ends 8% smaller and its cell's a ends 6% shorter than in the measured structure from which it began. The calculation leaves out thermal and zero-point expansion.", "The strongest bonds, judged by their lengths, form separate C₁₁H₁₅BF₂ groups, and the shortest contact between those is H–H at 2.36 Å. Between atoms other than H it is F–F at 2.92 Å.", "No moments survive from a start with parallel spins.", "The band gap is indirect, from Γ to the zone-boundary point k = (0.5, 0, 0). The least direct gap lies at the zone-boundary point k = (0, 0.5, 0.5). Here k is in the reciprocal axes of the conventional cell."]}, "run_times": {"relaxation_and_ground_state": ["The learned potential PET-MAD, first guess at the structure, which DFT may not use (58 atoms): 70 s on 4 vCPUs (AMD EPYC).", "r²SCAN+rVV10 single point, 2 runs (58 atoms, 24 k-points, spin-polarised): 13 to 14 s each on 16 vCPUs (AMD EPYC).", "r²SCAN+rVV10 relaxation, 5 runs (58 atoms): from 8 s (24 k-points, 2 steps) to 30 s (24 k-points, 12 steps) on 16 vCPUs (AMD EPYC), summing to 92 s.", "r²SCAN+rVV10 single point with band energies, 3 runs (58 atoms, 24 k-points): from 10 s (bands at 30 k-points) to 19 s (bands at 114 k-points) on 16 vCPUs (AMD EPYC), summing to 44 s.", "Together these used 48 vCPU-minutes."]}}